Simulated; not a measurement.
{"formula": "Cs2KBi", "space_group": "P6_3/mmc", "property": "refractive index and optical absorption", "method": {"name": "r²SCAN+rVV10 by independent particles, moved to HSE06's gap, without excitons, local fields, phonons or spin–orbit coupling", "program": "dft", "known_error": "In our test on PbTe, whose gap spin–orbit coupling nearly closes, this method falsely made it a solar cell of 28% efficiency."}, "notes": ["If p, d or f levels of Bi form a band edge, spin–orbit coupling mixes them, which can brighten a weak or forbidden transition, though not one that parity forbids, and can shrink the spread between polarisations.", "The onsets share the error of HSE06's gap. In our tests on 56 compounds of Tl, Pb or Bi, HSE06 without spin–orbit coupling missed the measured gap by 0.5 eV on average, and was usually too wide.", "The remaining notes are on the crystal's structure and ground state.", "The ground state's two gaps alone don't show whether spin–orbit coupling has inverted the bands.", "Without spin–orbit coupling, the gap in r²SCAN+rVV10 of a compound of Pb, Bi or Po can be far wider than the real one, as it is in PbTe and Bi₂Te₃.", "With spin–orbit coupling a gap in r²SCAN+rVV10 is usually too narrow, unless the bands are inverted, so it needn't be nearer the real one than the gap without."], "caution": "Some of these results are doubtful; see the notes after them.", "structure": {"cell": {"a": 6.29, "c": 12.053}, "sites": [["Cs", "4f", "1/3", "2/3", 0.5843], ["K", "2b", 0, 0, 0.25], ["Bi", "2c", "1/3", "2/3", 0.25]], "relaxed_in": "r²SCAN+rVV10", "starting_structure": "a calculated one, made by putting other elements into a structure from the Materials Project or the Crystallography Open Database and relaxing it with the learned potential PET-OMat"}, "values": {"refractive_index_at_long_wavelengths": 2.72, "electronic_permittivity": 7.41, "refractive_index_at_589_nm": 1.58, "refractive_index_at_589_nm_by_polarisation": {"across c": 0.91, "along c": 2.46}, "birefringence_at_long_wavelengths": 0.087, "birefringence_at_589_nm": 1.548, "abbe_number": null, "onset_of_direct_absorption_at_1_per_μm_eV": 0.87, "onset_above_band_gap_eV": 0.39, "onset_of_direct_absorption_at_10_per_μm_eV": 1.64, "direct_absorption_at_589_nm_per_μm": 16, "efficiency_of_an_ideal_solar_cell_0.5_μm_thick_by_direct_absorption_percent": 11.4}, "ground_state": {"method": "r²SCAN+rVV10", "program": "dft", "energy_above_hull_meV_per_atom": 11, "magnetic_order": "none"}, "notes_on_the_results": {"notes": ["Spin–orbit coupling takes much of HSE06's gap, so this spectrum, which lacks it, may be far from the real one.", "Every transition is moved up by 0.17 eV, which makes the least direct gap 0.62 eV, as in HSE06. The band gap in HSE06 is 0.49 eV, and without phonons nothing is absorbed between the two.", "The transition across r²SCAN+rVV10's least direct gap, at Γ, is forbidden or nearly so: its Kane energy 2|p|²/m is under 0.01 eV. The first transition at that point whose mean Kane energy is 1 eV or more lies 0.12 eV higher.", "Some polarisation reaches 1 per μm at 0.76 eV, and at 0.95 eV all of them do, a spread of 0.19 eV. By axis, it is first reached at 0.95 eV across c and 0.76 eV along c.", "Up to 8 eV, the mean ε₂, smoothed by 0.1 eV, has 5 peaks, of which the lowest in energy and the most prominent are 11 at 1.9 eV, 4.5 at 2.4 eV, 8.4 at 2.9 eV and 9.1 at 3.5 eV.", "Light of 589 nm lies above the direct gap, so the index there is the real part of a complex one, which we haven't tested and which can change fast with the wavelength. The mean index doesn't rise from 656 nm to 486, where it is 3.33 and 2.21, so it has no Abbe number.", "Sunlight (AM1.5G) offers 66.8 mA/cm² above the band gap of 0.49 eV, of which a film 500 nm thick on a mirror, with no reflection at its front, absorbs 54.0 by direct transitions. With only the radiative loss of a perfect absorber with that gap, a film's efficiency would be 11.4%.", "Spin–orbit coupling, which is left out, narrows the least direct gap by 0.49 eV, and may move the onsets by as much. A solar cell's efficiency could be far from this one.", "Spin–orbit coupling may invert these bands, which would make this spectrum's edge false."]}, "run_times": {"this_property": ["HSE06 single point with band energies (8 atoms, 75 k-points, bands at 5 k-points): 40 s on 16 vCPUs (Intel Xeon).", "r²SCAN+rVV10 single point with independent-particle optics (8 atoms, 108 k-points, 109 bands, k·p interpolation between the k-points): 46 s on 4 vCPUs (Intel Xeon).", "r²SCAN+rVV10 single point with independent-particle optics (8 atoms, 108 k-points, 1 k-point for the optics, 13 empty bands): 22 s on 4 vCPUs (Intel Xeon).", "Together these used 15 vCPU-minutes."]}}